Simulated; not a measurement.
{"formula": "LiTlCuF6", "space_group": "P-31c", "property": "relaxed structure and formation energy", "method": {"name": "r²SCAN", "program": "our DFT code", "known_error": "On oxides and halides in our tests, it missed measured formation enthalpies by 0.07 eV per atom and volumes by 1% on average. Its competing phases and elements may have used any of our builds. Put on one zero, their energies agreed within 0.13 meV per atom in nine of ten, but about one magnetic run in fifty ended in another state."}, "notes": ["A learned potential took the relaxation's first steps, and DFT finished it. No distortion of lower symmetry was looked for, except any that an order of spins or orbitals brings, so the crystal may be unstable against one.", "The values with spin–orbit coupling rest on a further run, with no atom moved and the spins started along c. All the others leave it out. In our tests on six compounds, our DFT code and VASP differed by 0.01 eV per atom on average in the coupling's effect on the formation energy.", "The hull is built from a list of measured and predicted phases of these elements, in the same method. Most of those were relaxed by a learned potential and then loosely by DFT, which in a few left the potential's cell as it was.", "In our tests the cohesive energies of 22 transition metals missed by 0.4 eV per atom on average, and a compound carries its elements' errors in proportion.", "Without spin–orbit coupling, which lowers free atoms of Tl, Pb, Bi and Po, the cohesive energy is too high.", "The formation energy is relative to bcc Li, hcp Tl, fcc Cu and F₂ molecules.", "Our list of phases has no other structure of this formula, so none was compared.", "r²SCAN can choose the wrong magnetic order, or give one to a crystal that really has none."], "caution": "Some of these results are doubtful; see the notes after them.", "values": {"formation_energy_eV_per_atom": -2.208, "energy_above_hull_meV_per_atom": 22, "cohesive_energy_eV_per_atom": 3.63, "band_gap_eV": 1.0, "gap_is_direct": false, "least_direct_gap_eV": 1.02, "density_g_per_cm3": 5.96, "volume_Å3_per_atom": 12.05, "magnetic_order": "antiferromagnetic", "kind_of_order_is_decided_in_this_method": true, "net_moment_μB_per_formula_unit": 0.0, "formation_energy_with_spin_orbit_eV_per_atom": -2.193, "band_gap_with_spin_orbit_eV": 1.0, "dimensions_of_bonding": 3, "is_polar": false, "nearest_neighbours_Å": {"Cu–F": 2.0, "Li–F": 2.0, "Tl–F": 2.19}, "neighbours": {"Li": "6 F at 2.00 Å [LiF₆ octahedron, angles 85 to 93°]", "Tl": "6 F at 2.19 Å [TlF₆ octahedron]", "Cu": "6 F at 2.00 Å [CuF₆ octahedron, angles 85 to 93°]", "F": "1 Li at 2.00 Å, 1 Cu at 2.00 Å and 1 Tl at 2.19 Å"}, "shortest_distances_of_other_pairs_Å": {"Li–Cu": 2.96, "Li–Tl": 3.8, "Tl–Cu": 3.8}, "lowest_mixture_of_other_formulas": [{"formula": "LiTlF4", "space_group": "I4_1/a", "share_of_atoms": 0.667, "formation_energy_eV_per_atom": -2.429, "structure_is_from": "OQMD"}, {"formula": "CuF2", "space_group": "P2_1/c", "share_of_atoms": 0.333, "formation_energy_eV_per_atom": -1.833, "structure_is_from": "the Materials Project"}], "energy_above_that_mixture_meV_per_atom": 22}, "structure": {"cell": {"a": 5.125, "c": 9.534}, "sites": [["Li", "2c", "1/3", "2/3", 0.25], ["Tl", "2b", 0, 0, 0], ["Cu", "2d", "2/3", "1/3", 0.25], ["F", "12i", 0, 0.3471, 0.6344]], "relaxed_in": "r²SCAN", "before_relaxation": {"source": "a calculated one from the Alexandria database", "space_group": "P-31c", "cell": {"a": 5.206, "c": 9.683}, "sites": [["Li", "2c", "1/3", "2/3", 0.25], ["Tl", "2b", 0, 0, 0], ["Cu", "2d", "2/3", "1/3", 0.25], ["F", "12i", 0.0041, 0.3487, 0.6347]]}}, "notes_on_the_results": {"notes": ["The lowest orders that were compared lie within 1 meV per magnetic atom of each other, so in this method the crystal would order only below about 10 K, if at all, unless other pairs of spins couple more strongly.", "Through its 6 F, Li shares edges with 3 Cu, and corners with 6 Tl. Through its 6 F, Tl shares corners with 6 Li and 6 Cu. Through its 6 F, Cu shares edges with 3 Li, and corners with 6 Tl.", "A distortion to a lower symmetry strains the crystal by up to 2.8% and shifts atoms by up to 0.07 Å, which is averaged out in the structure that is given. Before that averaging, Cu has 6 F (2 at 1.88, 2 at 2.06 and 2 at 2.07 Å).", "The band gap is indirect, from Γ to a point near k = (0.2, 0.19, 0.22). The least direct gap lies at Γ. Here k is in the reciprocal axes of the conventional cell.", "Without a U, the gap in r²SCAN of a compound with moments on an open d shell can be several times too narrow."]}, "run_times": {"relaxation_and_ground_state": ["The learned potential PET-MAD, first guess at the structure, which DFT may not use (18 atoms): 13 s on 4 vCPUs (Intel Xeon).", "Our DFT code, r²SCAN single point, 3 runs (18 atoms): from 10 s (48 k-points, spin-polarised) to 17 s (108 k-points, spin-polarised, light settings) on 4 vCPUs (Intel Xeon), summing to 42 s.", "Our DFT code, r²SCAN single point, 21 runs (spin-polarised): from 6 s (18 atoms, 108 k-points, light settings) to 48 s (36 atoms, 96 k-points, light settings) on 16 vCPUs, summing to 7.6 min.", "Our DFT code, r²SCAN relaxation, 3 runs (spin-polarised): from 18 s (18 atoms, 256 k-points, 5 steps) to 1.8 min (36 atoms, 54 k-points, 9 steps) on 16 vCPUs (Intel Xeon), summing to 3.2 min.", "Our DFT code, r²SCAN single point with band energies, 3 runs (18 atoms, 160 k-points, spin-polarised): from 13 s (bands at 32 k-points) to 65 s (bands at 79 k-points) on 16 vCPUs, summing to 1.7 min.", "Our DFT code, r²SCAN single point with band energies (18 atoms, 30 k-points, bands at 11 k-points, spin-polarised): 34 s on 4 vCPUs (Intel Xeon).", "Our DFT code, r²SCAN+SOC single point with band energies (18 atoms, 30 k-points, bands at 11 k-points): 69 s on 16 vCPUs (Intel Xeon).", "Together these used 3.7 vCPU-hours."]}}